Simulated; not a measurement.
{"title": "A matched pair for the selective deposition of Mo: MoO₂Cl₂, with tBuCOOH as the inhibitor, on Mo(110) and on SiO₂", "precursor": "MoO₂Cl₂ [dichlorodioxomolybdenum]", "inhibitor": "tBuCOOH [pivalic acid]", "co-reactant": "H₂ [hydrogen]", "series": ["Selective deposition: MoO₂Cl₂ [dichlorodioxomolybdenum], after each inhibitor, on two surfaces. The first is bare Mo(110), and the second is amorphous SiO₂ with 4.1 OH per nm²"], "method": "Plane-wave PAW DFT, on periodic slabs. Learned potentials quenched any glass and proposed the poses and paths, and r²SCAN+rVV10 refined the lowest, so it gives the structures, bond lengths and charges. The other functionals' energies are single points on those structures, with hybrids only where the slab has a gap. A lower pose or path may exist, and only a few sorts of first reaction were searched. On a layer those were up to three sorts at what is left of the surface, and one attack on the inhibitor.", "known_errors": "Such calculations failed our test of whether they predict a measured selectivity. A kinetic rule, which we fixed beforehand, turned their energies into a call of growth on one surface, on the other, or with no selectivity. It was right for 22 of 50 published cases (44%), where always saying “no selectivity” is right for 25. Of the 25 selective cases it got 6 and had 3 backwards, and it called 9 of the other 25 selective. Where all the functionals agreed it was right for 19 of 38. On 24 further cases it got 11, as does that same guess. This tests the slabs, the energies and that rule together, and says nothing of any one energy's accuracy. The simpler comparisons of rates that are given here weren't tested themselves, and neither they nor the methods' agreement should be read as a forecast of whether or where a film grows. Each surface is one small, ideal patch, which is taken to stay as it is. A rate is that of the most reactive site that was found, however scarce, so a face with few such sites can seem as reactive as one with many. Steps, grain boundaries, dirt, later reactions, the precursor's decomposition in the gas and the growth of nuclei are left out, so a ratio of first steps' rates isn't a film's selectivity. This method's transition states missed our check against measurements: r²SCAN+rVV10 put 18 of 19, mostly of small molecules on silicon and metals, lower against the gas than experiments do, and was off by 0.38 eV on average (76% of their mean size, or 3.7 decades in a rate at 250 °C), and rev-vdW-DF2 by 0.30 eV (59%). A second check judged r²SCAN+rVV10's mean errors by pass marks that we fixed beforehand. Its measurements are mostly of small molecules, and its desorptions mostly of weakly bound ones, near 200 K. The 55 free-energy barriers to desorption from metals were 22% off, mostly too high, which passes, but is no better than guessing one value for all (rev-vdW-DF2 was 30% off, mostly too low, and misses). Without Au and Ag r²SCAN+rVV10's error is 32%, which would miss. The 31 on bare oxides and graphite were 18% off, which passes (rev-vdW-DF2 was 29% off, and misses). The 20 prefactors of desorption were 1.5 decades off, mostly too high, which only just passes, but is no better than guessing one value for all. The 16 free-energy barriers to a first reaction on metals were 26% off, mostly too low, which misses (rev-vdW-DF2 was 26% off, mostly too low, and misses). The 14 free-energy barriers to a layer's decomposition on metals were 51% off, mostly too high, which misses, and is no better than guessing one value for all (rev-vdW-DF2 was 50% off, and misses). The worst was four times too high, in a perfect layer that left its fragments no free site, and 3 more layers gave no value. The 10 chances that a precursor reacts at a collision were 4.2 decades off, too high in 8, which misses, and is no better than guessing one value for all (rev-vdW-DF2 was 4.0 decades off, too high in 8, and misses). About half of those references are our estimates from the dose that saturates a face, whereas the calculation is for its best site. The 12 chances that H₂ or CH₄ reacts at a collision with a metal were 1.6 decades off, too high in 12, which passes (rev-vdW-DF2 was 1.0 decades off, too high in 10, and passes). The 43 full layers' densities were 27% off, which misses. On metals the outcome was right for 42 of 43 molecules that react on heating, and 18 of 27 that leave whole, which misses. Another 5 of its slowest cases hadn't ended. No rate was checked for a precursor of Mo, Ru or Hf, on a native oxide, or for any precursor on a layer. The SiO₂ slab isn't in its lowest form. The values here count from the slab as it was prepared, unless they say otherwise.", "definitions": "Energies are electronic ones, in eV, with no zero-point term. A binding energy, a top and a reaction energy count from the surface and the molecule apart, and are negative where they lie lower. A reaction's top is its highest saddle, or what stands in for one, and its products may lie higher still. Its barrier is that top above the whole molecule's bound state, as it's given. No barrier was searched between that state and the gas or a path's start, so the desorption barrier is taken as the binding's size. A reaction's values are those of the site where its path was followed, and its product may lie lower at another. A table of the fastest reaction's rates takes each method's own fastest at each temperature. But on a layer each reaction's way in from the gas was followed too, and gives the top where it's the harder step. A layer's loss counts from the intact layer, with any co-reactant apart. It's that of one of the better-held molecules, so a weaker one may go sooner, and the last ones later. A method that has no value for it is given r²SCAN+rVV10's in the fates. Those and the uptakes are a freshly dosed layer's, before any co-reactant. A star marks what is bound to the surface, and ·H a molecule or ligand that has taken up a hydrogen.", "rates": {"about": "Rates are by transition-state theory, from each named method's energies on r²SCAN+rVV10's structures, with a value for each temperature. The spread is the range of the methods' logarithms. rev-vdW-DF2 and optB88-vdW are close kin, so their agreement shows little. Gases are ideal, with their translation, rigid rotation, symmetry number and spin. Calculated vibrations are r²SCAN+rVV10's harmonic ones, of the whole molecule and of the surface's light atoms that it engages. A small imaginary one counts as real, and any under 50 cm⁻¹ is raised to that. Vibrations from the clean face are r²SCAN+rVV10's harmonic ones for the same sort of state without the inhibitor, so they leave out any entropy that crowding takes. Estimated vibrations come from a rule of ours, which turns a gas's rigid motions into soft vibrations and is fitted to calculated ones, so their prefactors are only typical ones. On 919 calculated states, most of them outside that fit, it misses the free energy's thermal part by 12% on average (about 13-fold in a rate at 280 °C), and by far more with bulky ligands, so it's shifted to match a like calculated state where there is one. Every site is taken to cover 0.2 nm², to match the calculated one, to ignore its neighbours and to trap each molecule that strikes it while it's empty. Desorption follows from that by detailed balance. “At once” marks a constant over kT/h, about 10¹³ s⁻¹, where this theory fails and no spread is given. A reaction's rate is how fast an unreacted site is converted for good, if that were its only reaction. A product can fall back until its by-product leaves, or until a further step uses it up, which is assumed to take a second. Only the time that a site spends unreacted is counted, unless a reaction's note says otherwise, so a rate can exceed that step's. A reaction with no barrier, whose product lies below the bound molecule, is taken straight from the gas, with no wait as that molecule, so its rate is an upper limit. A layer's group that leaves as a molecule counts as lost only once it's in the gas. An H atom that splits off an arriving molecule on a metal is assumed not to return. The rate includes the wait for a molecule, so it can't exceed the collisions, and methods that all reach that limit may still differ on the barrier. Tunnelling, other conformers and a weakly bound molecule's free gliding are left out, so the spread isn't the whole error. These are single steps on an ideal face, and not rates of growth.", "celsius": [250, 400, 550], "pressures_Pa": {"precursor": 10, "inhibitor": 100, "co-reactant": 100}}, "surfaces": {"Mo(110)": {"is": "bare Mo(110)", "work_function_eV": {"r²SCAN+rVV10": 4.74}}, "SiO₂": {"is": "amorphous SiO₂ with 4.1 OH per nm²", "note": "This is one patch of 1.5 nm² of one glass, whose sites differ from each other and from other patches'. It has strained small rings, and hollows about 5 Å deep.", "slab's_band_edges_from_the_vacuum_eV": {"r²SCAN+rVV10": {"highest_filled": -8.15, "lowest_empty": -1.93}, "HSE06-D3(BJ)": {"highest_filled": -9.09, "lowest_empty": -1.75}}}}, "precursor_on_the_clean_surfaces": {"Mo(110)": {"cell": "1.12 nm², 64 atoms before the gas, 3×3 k-points and 540 eV", "doubts": ["Some of these results are doubtful; see the notes after them."], "whole_molecule": {"held_by": "4 bonds between its Mo and the face's Mo, 4 bonds between its O and the face's Mo and 5 bonds between its Cl and the face's Mo", "shortest_distances_Å": {"its Mo to the face's Mo": 2.39, "its O to the face's Mo": 1.91, "its Cl to the face's Mo": 2.51}, "its_most_stretched_bond": "Mo–Cl, by 27%", "bader_charge_of_the_bound_molecule_e": -2.42, "binding_energy_eV": {"r²SCAN+rVV10": -5.06, "rev-vdW-DF2": -4.54, "optB88-vdW": -4.52, "spread": "0.54 eV (11%)"}, "vibrations": "calculated", "desorption": {"log10_prefactor_per_second_at_400_C": 17.6, "log10_rate_constant_per_second": {"r²SCAN+rVV10": [-30.1, -19.5, -12.7], "rev-vdW-DF2": [-25.1, -15.5, -9.5], "optB88-vdW": [-24.9, -15.4, -9.4], "spread": [5.2, 4.1, 3.3]}}}, "fastest_reaction_by_r²SCAN+rVV10_at_400_C": {"equation": "MoO₂Cl₂ → MoO₂Cl* + Cl*", "doubts": ["Some of these results are doubtful; see the notes after them."], "sort": "scission of its Mo–Cl bond", "bader_charge_of_the_gas's_atoms_at_its_end_e": -2.71, "reaction_energy_eV": {"r²SCAN+rVV10": -5.98, "rev-vdW-DF2": -5.35, "optB88-vdW": -5.3, "spread": "0.68 eV (11%)"}, "vibrations": "calculated", "notes_on_the_results": {"doubts": ["No barrier was found on the path to its product, so its rate is an upper limit.", "Its reaction energy is that of a lower form of the product, to which no way was calculated."]}}, "other_reactions": [{"equation": "MoO₂Cl₂ → MoOCl* + O* + Cl*, in which further bonds part too", "doubts": ["Some of these results are doubtful; see the notes after them."], "r²SCAN+rVV10": {"reaction_energy_eV": -6.15}, "notes_on_the_results": {"doubts": ["Another proposed path, which might be lower, came to nothing in DFT.", "One of its bonds parts where no saddle was located, so its saddle is that of another stage.", "Bonds other than its own changed too, and the energies include that."]}}], "notes_on_the_results": {"doubts": ["The bound molecule has a bond far longer than in the gas (Mo–Cl, by 27%), so it's only loosely called whole.", "The single point of the bound molecule has a force of 0.18 eV/Å, where the run that made its structure had 0.02. That run had no spin, and the single point has moments."]}}, "SiO₂": "It isn't given here."}, "inhibitor_on_the_clean_surfaces": {"Mo(110)": {"cell": "1.12 nm², 64 atoms before the gas, 3×3 k-points and 540 eV", "whole_molecule": {"held_by": "1 bond between its C and the face's Mo and 4 bonds between its O and the face's Mo", "shortest_distances_Å": {"its C to the face's Mo": 2.17, "its O to the face's Mo": 2.15}, "its_most_stretched_bond": "C–O, by 20%", "bader_charge_of_the_bound_molecule_e": -1.04, "binding_energy_eV": {"r²SCAN+rVV10": -2.17, "rev-vdW-DF2": -1.87, "optB88-vdW": -1.94, "spread": "0.30 eV (14%)"}, "vibrations": "calculated", "desorption": {"log10_prefactor_per_second_at_400_C": 18.3, "log10_rate_constant_per_second": {"r²SCAN+rVV10": [-2.1, 2.5, 5.3], "rev-vdW-DF2": [0.8, 4.7, 7.1], "optB88-vdW": [0.1, 4.2, 6.8], "spread": [2.9, 2.2, 1.8]}}}, "fastest_reaction_by_r²SCAN+rVV10_at_400_C": {"equation": "tBuCOOH → C₅H₉O* + O* + H*, in which further bonds part too", "sort": "scission of its O–H bond", "lengths_at_its_top_Å": {"O–H, parting": 1.26}, "bader_charge_of_the_gas's_atoms_at_its_end_e": -2.74, "reaction_energy_eV": {"r²SCAN+rVV10": -4.71, "rev-vdW-DF2": -4.26, "optB88-vdW": -4.3, "spread": "0.45 eV (10%)"}, "vibrations": "calculated", "log10_prefactor_per_second_at_400_C": 13.1, "notes_on_the_results": {"doubts": ["Bonds other than its own changed too, and the energies include that."]}}, "other_reactions": [{"equation": "tBuCOOH → C₅H₉O₂* + H*, by C–H scission", "doubts": ["Some of these results are doubtful; see the notes after them."], "r²SCAN+rVV10": {"reaction_energy_eV": -2.17}, "notes_on_the_results": {"doubts": ["Its reaction energy is that of a lower form of the product, to which no way was calculated."]}}]}, "SiO₂": {"cell": "1.45 nm², 101 atoms before the gas, 1×1 k-points and 540 eV", "whole_molecule": {"held_by": "2 hydrogen bonds between its O and the face's H and 1 hydrogen bond between its H and the face's O", "shortest_distances_Å": {"its O to the face's H": 1.74, "its H to the face's O": 1.83}, "bader_charge_of_the_bound_molecule_e": 0.04, "binding_energy_eV": {"r²SCAN+rVV10": -1.32, "rev-vdW-DF2": -1.24, "optB88-vdW": -1.47, "HSE06-D3(BJ)": -1.36, "ωB97M-V": -1.3, "spread": "0.23 eV (17%)"}, "vibrations": "calculated", "desorption": {"log10_prefactor_per_second_at_400_C": 18.5, "log10_rate_constant_per_second": {"r²SCAN+rVV10": [6.9, 9.5, 11.1], "rev-vdW-DF2": [7.7, 10.1, 11.6], "optB88-vdW": [5.4, 8.4, 10.2], "HSE06-D3(BJ)": [6.5, 9.2, 10.9], "ωB97M-V": [7.1, 9.7, 11.2], "spread": [2.3, 1.7, 1.4]}}}, "fastest_reaction_by_r²SCAN+rVV10_at_400_C": {"equation": "OH* + tBuCOOH → O₂CtBu* + H₂O", "doubts": ["Some of these results are doubtful; see the notes after them."], "sort": "condensation of its O–H with the face's O–H group", "lengths_at_its_top_Å": {"O–H, parting": 1.03, "Si–O, parting": 1.71, "H–O, forming": 1.47, "Si–O, forming": 1.99}, "reaction_energy_with_the_by_product_in_the_gas_eV": {"r²SCAN+rVV10": -0.14, "rev-vdW-DF2": -0.07, "optB88-vdW": -0.25, "HSE06-D3(BJ)": -0.16, "ωB97M-V": -0.2, "spread": "0.18 eV (129%)"}, "the_same_with_the_product_settled_to_a_lower_form_which_the_rates_do_not_use_eV": {"r²SCAN+rVV10": -0.32, "rev-vdW-DF2": -0.26, "optB88-vdW": -0.41, "HSE06-D3(BJ)": -0.36, "ωB97M-V": -0.37, "spread": "0.15 eV (47%)"}, "desorption_barrier_of_the_by_product_eV": {"r²SCAN+rVV10": 0.33, "rev-vdW-DF2": 0.28, "optB88-vdW": 0.33, "HSE06-D3(BJ)": 0.28, "ωB97M-V": 0.3, "spread": "0.05 eV (15%)"}, "vibrations": "calculated", "log10_prefactor_per_second_at_400_C": 12.5, "notes_on_the_results": {"doubts": ["One of its bonds parts where no saddle was located, so its saddle is that of another stage."]}}, "other_reactions": [{"equation": "tBuCOOH → O₂CtBu* + H*, by O–H scission, opening one of the face's Si–O bonds", "doubts": ["Some of these results are doubtful; see the notes after them."], "r²SCAN+rVV10": {"reaction_energy_eV": -0.81}, "notes_on_the_results": {"doubts": ["At 400 °C its product mostly falls back.", "Its reaction energy is that of a lower form of the product, to which no way was calculated."]}}]}}, "inhibitor_layers": {"Mo(110)": {"form": "a layer of C₅H₉O and O from tBuCOOH, held by C–Mo and O–Mo bonds (tBuCOOH → C₅H₉O* + O* + ½ H₂)", "doubts": ["Some of these results are doubtful; see the notes after them."], "molecules_in_the_cell": 4, "molecules_per_nm2": 2.6, "height_Å": 5.0, "bonds_to_the_face_of_its_largest_fragment": {"C–Mo": {"for_each_molecule": 2.8, "mean_Å": 2.29}, "O–Mo": {"for_each_molecule": 2.8, "mean_Å": 2.19}}, "share_of_the_face_hidden_from_above": 0.9, "widest_opening_from_above_Å": 1.4, "widest_opening_with_one_missing_Å": 4.5, "energy_of_adding_the_first_eV": {"r²SCAN+rVV10": -4.26, "rev-vdW-DF2": -3.93, "optB88-vdW": -4.0, "spread": "0.33 eV (8%)"}, "loss_by_heat": {"equation": "C₅H₉O* → C₄H₉* + CO*", "doubts": ["An acid's layer on a metal may also decompose by C–O or C–H scission, which wasn't searched, and so may go far sooner than this.", "Some of these results are doubtful; see the notes after them."], "reaction_energy_eV": {"r²SCAN+rVV10": 1.73, "rev-vdW-DF2": 1.69, "optB88-vdW": 1.71, "spread": "0.04 eV (2%)"}, "vibrations": "calculated and estimated", "log10_rate_of_crossing_its_top_per_molecule_per_second": {"r²SCAN+rVV10": [-3.0, 0.7, 3.0], "rev-vdW-DF2": [-2.4, 1.1, 3.3], "optB88-vdW": [-2.8, 0.8, 3.1], "spread": [0.6, 0.4, 0.3]}, "notes_on_the_results": {"doubts": ["By r²SCAN+rVV10 at 400 °C its product mostly falls back, so its rate of crossing is an upper limit on its decomposing by this path.", "In C₅H₉O* → C₄H₉* + CO* nothing was followed to the gas. Its products lie where the path ended, which may be far above their lowest places. So the molecule may decompose nearly as fast as it crosses that top."]}}, "loss_by_H₂": {"equation": "C₅H₉O* + H₂ → C₅H₁₀O + H*", "doubts": ["Some of these results are doubtful; see the notes after them."], "note": "Its top isn't given, as no sound one was located.", "the_same_with_the_product_settled_to_a_lower_form_which_the_rates_do_not_use_eV": {"r²SCAN+rVV10": 1.71, "rev-vdW-DF2": 1.55, "optB88-vdW": 1.67, "spread": "0.16 eV (9%)"}, "vibrations": "calculated", "notes_on_the_results": {"doubts": ["One of its bonds parts where no saddle was located, so its saddle is that of another stage.", "The layer is crowded, in that its weakest molecule gains 0.5 eV less than a lone one in r²SCAN+rVV10. Any one molecule's loss can relieve that, so a fast loss may only thin the layer."]}}, "notes_on_the_results": {"doubts": ["A lone molecule's first product reacted further as DFT relaxed it, and the layer is of what it became. In a crowded layer that might not happen."]}}, "SiO₂": {"form": "a layer of C₅H₉O₂ from tBuCOOH, held by O–Si bonds, in place of some of the face's OH (tBuCOOH + OH* → C₅H₉O₂* + H₂O)", "molecules_in_the_cell": 4, "molecules_per_nm2": 2.8, "height_Å": 3.9, "bonds_to_the_face": {"O–Si": {"for_each_molecule": 1.0, "mean_Å": 1.65}}, "hydrogen_bonds": {"the face's O–H to its O": {"for_each_molecule": 0.2, "mean_Å": 1.72}}, "share_of_the_face_hidden_from_above": 0.78, "widest_opening_from_above_Å": 2.5, "widest_opening_with_one_missing_Å": 5.6, "face's_protons_left_in_the_cell": {"O–H": 2}, "energy_of_adding_the_first_eV": {"r²SCAN+rVV10": -0.32, "rev-vdW-DF2": -0.27, "optB88-vdW": -0.41, "HSE06-D3(BJ)": -0.35, "ωB97M-V": -0.37, "spread": "0.14 eV (44%)"}, "loss_by_heat": {"equation": "C₅H₉O₂* + H* → tBuCOOH", "doubts": ["Some of these results are doubtful; see the notes after them."], "reaction_energy_with_the_by_product_in_the_gas_eV": {"r²SCAN+rVV10": 1.79, "rev-vdW-DF2": 1.45, "optB88-vdW": 1.68, "HSE06-D3(BJ)": 1.74, "ωB97M-V": 1.8, "spread": "0.35 eV (20%)"}, "vibrations": "calculated", "log10_rate_per_molecule_per_second": {"r²SCAN+rVV10": [1.2, 4.0, 5.8], "rev-vdW-DF2": [3.7, 5.9, 7.3], "optB88-vdW": [2.8, 5.6, 7.1], "HSE06-D3(BJ)": [1.3, 4.1, 5.8], "ωB97M-V": [1.2, 4.1, 5.9], "spread": [2.5, 1.9, 1.5]}, "notes_on_the_results": {"doubts": ["The step C₅H₉O₂* + H* → tBuCOOH uses up a cell's 2 remaining acidic H, so by itself it can take at most 2 of its 4 molecules, and only thins the layer.", "The layer is crowded, in that its weakest molecule gains 0.4 eV less than a lone one in r²SCAN+rVV10. Any one molecule's loss can relieve that, so a fast loss may only thin the layer."]}}, "loss_by_H₂": {"equation": "C₅H₉O₂* + H₂ → tBuCOOH + H*", "doubts": ["Some of these results are doubtful; see the notes after them."], "vibrations": "calculated", "notes_on_the_results": {"doubts": ["The layer is crowded, in that its weakest molecule gains 0.4 eV less than a lone one in r²SCAN+rVV10. Any one molecule's loss can relieve that, so a fast loss may only thin the layer."]}}}}, "precursor_on_a_full_layer": {"Mo(110)": {"note": "These take the layer as given, though r²SCAN+rVV10 doesn't show it to stay at 400 or 550 °C.", "whole_molecule": {"held_by": "no bond or hydrogen bond, going by distances", "shortest_distances_Å": {"its Mo to an inhibitor's H": 2.97}, "height_of_its_Mo_above_the_undisturbed_layer's_highest_heavy_atom_Å": 1.9, "bader_charge_of_the_bound_molecule_e": -0.23, "binding_energy_eV": {"r²SCAN+rVV10": -0.48, "rev-vdW-DF2": -0.35, "optB88-vdW": -0.53, "spread": "0.18 eV (38%)"}, "vibrations": "estimated", "desorption": {"log10_rate_constant_per_second": {"r²SCAN+rVV10": ["at once", "at once", "at once"], "rev-vdW-DF2": ["at once", "at once", "at once"], "optB88-vdW": [12.7, "at once", "at once"]}}}, "other_reactions": [{"equation": "MoO₂Cl₂ → its products* (Mo–Cl parted)", "doubts": ["Some of these results are doubtful; see the notes after them."], "r²SCAN+rVV10": {"reaction_energy_eV": -1.41}, "notes_on_the_results": {"doubts": ["No barrier was found.", "At 400 °C its product mostly falls back.", "That nothing hinders its way from the gas is the learned potential's finding alone."]}}], "notes_on_the_results": {"doubts": ["The whole precursor binds more strongly once it has entered between the inhibitors, which is listed as a reaction."]}}, "SiO₂": {"note": "These take the layer as given, though r²SCAN+rVV10 doesn't show it to stay at 250 or 400 or 550 °C.", "cell": "1.45 nm², with 157 atoms in the slab and its layer, 1×1 k-points and a cutoff of 540 eV", "whole_molecule": {"held_by": "bonding of its Mo to an inhibitor's O", "shortest_distances_Å": {"its Mo to an inhibitor's O": 2.28}, "height_of_its_Mo_above_the_undisturbed_layer's_highest_heavy_atom_Å": -1.1, "bader_charge_of_the_bound_molecule_e": -0.05, "binding_energy_eV": {"r²SCAN+rVV10": -0.64, "rev-vdW-DF2": -0.49, "optB88-vdW": -0.73, "HSE06-D3(BJ)": -0.7, "ωB97M-V": -0.71, "spread": "0.24 eV (38%)"}, "vibrations": "estimated", "desorption": {"log10_prefactor_per_second_at_400_C": 17.7, "log10_rate_constant_per_second": {"r²SCAN+rVV10": [11.6, 13.0, "at once"], "rev-vdW-DF2": ["at once", "at once", "at once"], "optB88-vdW": [10.7, 12.3, "at once"], "HSE06-D3(BJ)": [11.1, 12.6, "at once"], "ωB97M-V": [11.0, 12.5, "at once"]}}}, "fastest_reaction_by_r²SCAN+rVV10_at_400_C": {"equation": "O–H* + MoO₂Cl₂ → O–MoO₂Cl* + HCl", "sort": "exchange of its Cl with the face's O–H", "lengths_at_its_top_Å": {"O–H, parting": 1.33, "H–Cl, forming": 1.46, "Mo–O, forming": 2.06}, "reaction_energy_with_the_by_product_in_the_gas_eV": {"r²SCAN+rVV10": -0.2, "rev-vdW-DF2": -0.07, "optB88-vdW": -0.3, "HSE06-D3(BJ)": -0.33, "ωB97M-V": -0.31, "spread": "0.26 eV (130%)"}, "desorption_barrier_of_the_by_product_eV": "The products lie under 0.1 eV higher apart than where the path ended, which may be a strained state.", "vibrations": "calculated and estimated", "log10_prefactor_per_second_at_400_C": 13.2}, "other_reactions": [{"equation": "[C₅H₉O₂]* + MoO₂Cl₂ → Cl* + [C₅H₉O₂]MoO₂Cl, where the inhibitor's group is in square brackets", "doubts": ["Some of these results are doubtful; see the notes after them."], "r²SCAN+rVV10": {"reaction_energy_with_the_by_product_in_the_gas_eV": 0.23}, "notes_on_the_results": {"doubts": ["Its product is a lower form that another search met, perhaps at another place, and no path to that form was searched.", "In DFT its products didn't keep the equation's bonds while they lay together on the surface, so only their energy apart is given.", "Other bonds changed too, or an inhibitor was pushed up, and the energies include that."]}}]}}, "precursor_on_a_layer_with_one_molecule_missing": {"Mo(110)": {"note": "These take the layer as given, though r²SCAN+rVV10 doesn't show it to stay at 400 or 550 °C.", "not_searched": ["No further reaction was searched, since in the learned potential the precursor reacts freely with the face itself."], "whole_molecule": {"held_by": "bonding of its Mo to the face's Mo, bonding of its O to the face's Mo and bonding of its Cl to the face's Mo", "shortest_distances_Å": {"its Mo to the face's Mo": 2.69, "its O to the face's Mo": 2.02}, "height_of_its_Mo_above_the_undisturbed_layer's_highest_heavy_atom_Å": -1.7, "bader_charge_of_the_bound_molecule_e": -1.66, "binding_energy_eV": {"r²SCAN+rVV10": -4.23, "rev-vdW-DF2": -3.79, "optB88-vdW": -3.83, "spread": "0.44 eV (10%)"}, "vibrations": "estimated", "desorption": {"log10_prefactor_per_second_at_400_C": 18.2, "log10_rate_constant_per_second": {"r²SCAN+rVV10": [-21.5, -12.6, -7.1], "rev-vdW-DF2": [-17.2, -9.3, -4.3], "optB88-vdW": [-17.6, -9.6, -4.6], "spread": [4.3, 3.3, 2.8]}}}, "fastest_reaction_by_r²SCAN+rVV10_at_400_C": {"equation": "MoO₂Cl₂ → MoO₂Cl* + Cl*", "doubts": ["Some of these results are doubtful; see the notes after them."], "sort": "scission of its Mo–Cl bond", "reaction_energy_eV": {"r²SCAN+rVV10": -4.9, "rev-vdW-DF2": -4.44, "optB88-vdW": -4.46, "spread": "0.46 eV (9%)"}, "vibrations": "from the clean face and estimated", "notes_on_the_results": {"doubts": ["No barrier was found on the path to its product, so its rate is an upper limit.", "That nothing hinders its way from the gas is the learned potential's finding alone."]}}, "other_reactions": [{"equation": "MoO₂Cl₂ → its products* (Mo–Cl parted)", "doubts": ["Some of these results are doubtful; see the notes after them."], "r²SCAN+rVV10": {"reaction_energy_eV": -5.11}, "notes_on_the_results": {"doubts": ["No barrier was found.", "That nothing hinders its way from the gas is the learned potential's finding alone."]}}]}, "SiO₂": {"note": "These take the layer as given, though r²SCAN+rVV10 doesn't show it to stay at 250 or 400 or 550 °C.", "cell": "1.45 nm², with 143 atoms in the slab and its layer, 1×1 k-points and a cutoff of 540 eV", "whole_molecule": {"held_by": "bonding of its Mo to an inhibitor's O", "shortest_distances_Å": {"its Mo to an inhibitor's O": 2.33}, "height_of_its_Mo_above_the_undisturbed_layer's_highest_heavy_atom_Å": -3.7, "bader_charge_of_the_bound_molecule_e": -0.05, "binding_energy_eV": {"r²SCAN+rVV10": -0.66, "rev-vdW-DF2": -0.46, "optB88-vdW": -0.74, "HSE06-D3(BJ)": -0.81, "ωB97M-V": -0.71, "spread": "0.35 eV (53%)"}, "vibrations": "estimated", "desorption": {"log10_rate_constant_per_second": {"r²SCAN+rVV10": [11.8, "at once", "at once"], "rev-vdW-DF2": ["at once", "at once", "at once"], "optB88-vdW": [11.1, 12.7, "at once"], "HSE06-D3(BJ)": [10.4, 12.2, "at once"], "ωB97M-V": [11.4, 12.9, "at once"]}}}, "fastest_reaction_by_r²SCAN+rVV10_at_400_C": {"equation": "O–H* + MoO₂Cl₂ → O–MoO₂Cl* + HCl", "sort": "exchange of its Cl with the face's O–H", "lengths_at_its_top_Å": {"O–H, parting": 1.34, "H–Cl, forming": 1.46, "Mo–O, forming": 2.08}, "reaction_energy_with_the_by_product_in_the_gas_eV": {"r²SCAN+rVV10": -0.13, "rev-vdW-DF2": 0.02, "optB88-vdW": -0.19, "HSE06-D3(BJ)": -0.25, "ωB97M-V": -0.23, "spread": "0.27 eV (208%)"}, "vibrations": "calculated and estimated", "log10_prefactor_per_second_at_400_C": 13.2}, "other_reactions": [{"equation": "[C₅H₉O₂]* + MoO₂Cl₂ → Cl* + [C₅H₉O₂]MoO₂Cl, where the inhibitor's group is in square brackets", "doubts": ["Some of these results are doubtful; see the notes after them."], "r²SCAN+rVV10": {"reaction_energy_with_the_by_product_in_the_gas_eV": 0.41}, "notes_on_the_results": {"doubts": ["Other bonds changed too, or an inhibitor was pushed up, and the energies include that."]}}]}}, "comparison": {"about": "These are calculated steps on ideal slabs, and no forecast of whether or where a film grows, even where the methods agree. A rule that we built on such steps called 22 of 50 published cases of selective deposition rightly (44%), where always saying “no selectivity” gets 25. What follows comes from the same states as the rates above. The precursor's uptake is how often an empty site gains it for at least a second. Where the bound molecule stays that long, every collision is assumed to count, less any that a calculated saddle before that state turns back. Otherwise it's the collisions times the chance of its likeliest reaction that leaves its central atom there. It has a range where a product can fall back or carry that atom off, or where the whole molecule, if it ignored its neighbours, would fill most sites but leaves within a second, as the further step that uses that state up takes a second or no time. Where r²SCAN+rVV10 has a by-product leave within that second, its calculated exit is the further step, and gives no range. By our own criterion the inhibitor stays where a lone molecule takes the layer's form within 100 s at 100 Pa, and then can't return to the gas within a second. A form that loses an H to a metal, or an acidic one to a bare metallic nitride's N or a metal's adsorbed O (whose hop to the metal is assumed), stays instead unless it's over 0.2 eV uphill in free energy, with that H adsorbed or gone as H₂ at 0.1 Pa, and always where we lack the H's energy. The layer is then taken to be complete, unless heat removes one of its molecules, or takes one over the top of a scission on a metal (other than a β hydrogen's), within a second, which may only thin it, and the precursor then has no rate. Nor has it where a form that wouldn't last crosses such a top, or loses one of two fragments other than H, sooner than it returns to the gas. Otherwise, where no form stays the surface is taken to be clean, though a few molecules may still break there, and where only another form does, whose layer wasn't calculated, the precursor has no rate. A layer is full by our own cut-off on what a further molecule gains, and a missing molecule's site is as it was before the inhibitor came. Further bonds, cross-links and reactions of a molecule's leftover ligands are left out, and only a few sorts of loss were searched. A form that has given off a by-product is assumed not to return, though on a hydroxylated oxide it might, by taking a neighbouring OH's proton.", "the_inhibitor's_fate": {"Mo(110)": {"note": "These leave out a possible way of decomposing, which wasn't searched.", "r²SCAN+rVV10": ["stays as fragments", "may decompose", "thins or decomposes"], "rev-vdW-DF2": ["stays as fragments", "may decompose", "thins or decomposes"], "optB88-vdW": ["stays as fragments", "may decompose", "thins or decomposes"]}, "SiO₂": {"r²SCAN+rVV10": ["is thinned by heat", "is thinned by heat", "is thinned by heat"], "rev-vdW-DF2": ["is thinned by heat", "is thinned by heat", "is thinned by heat"], "optB88-vdW": ["is thinned by heat", "is thinned by heat", "is thinned by heat"], "HSE06-D3(BJ)": ["is thinned by heat", "is thinned by heat", "is thinned by heat"], "ωB97M-V": ["is thinned by heat", "is thinned by heat", "is thinned by heat"]}}, "at_400_C": {"the inhibitor": "By r²SCAN+rVV10, on Mo(110) the inhibitor may decompose, and on SiO₂ it is thinned by heat. On Mo(110) heat breaks up a better-held molecule of the layer in very roughly 10^-1 s (C₅H₉O* → C₄H₉* + CO*, +1.7 eV), though its fragments lie so high, where its path ended, that they would nearly always rejoin. What that leaves can differ from the calculated gap. On Mo(110) the layer is of what a lone molecule went on to become (tBuCOOH → C₅H₉O* + O* + ½ H₂) after scission of its O–H bond, which might not happen in a crowd. On SiO₂ heat removes a better-held molecule of the layer in about 10^-4 s (C₅H₉O₂* + H* → tBuCOOH, +1.8 eV), but that uses up the acidic H, and so only thins it. What that leaves can differ from the calculated gap."}}, "run_times": {"about": "Measured hours of all the calculations that this pair draws on, most of which other records share. A card is a GPU.", "programs": ["dft", "dft", "PET-MAD-S 1.6.0", "simple-dftd3 1.7"], "r²SCAN+rVV10": {"core_hours": 1692.01}, "rev-vdW-DF2": {"core_hours": 264.88}, "optB88-vdW": {"core_hours": 244.75}, "HSE06-D3(BJ)": {"core_hours": 17.1, "card_hours": 0.15}, "ωB97M-V": {"core_hours": 43.37, "card_hours": 0.33}, "searches, and other runs": {"core_hours": 587.8, "card_hours": 0.23}}}